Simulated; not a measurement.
{"formula": "Rb2NbTe2S", "space_group": "P-1", "property": "Bader charges", "method": {"name": "r²SCAN+rVV10, with Bader's analysis of the density", "program": "our DFT code", "known_error": "In our tests on over 100 crystals, our DFT code's and VASP's mean charges of an element differed by 0.01 e in the median, and by about 0.3 e at most, in perchlorates, where our DFT code's match a calculation with all the electrons."}, "notes": ["A Bader charge is not an oxidation state: in a salt it's usually smaller, and in an alloy it also counts how the atoms share the space.", "Our own script averages the atoms' charges, and gives any maximum of the density on a bond between two like atoms of a non-metal or metalloid to those atoms.", "The values leave out spin–orbit coupling.", "The remaining notes are on the crystal's structure and ground state.", "Without spin–orbit coupling, a narrow gap in r²SCAN+rVV10 of a compound of Sb, Te, Hg or Tl can be too wide as well as too narrow."], "values": {"mean_charges_e": {"Rb": 0.81, "Nb": 1.44, "Te": -1.0, "S": -1.06}, "mean_basin_volumes_Å3": {"Rb": 30.5, "Nb": 17.3, "Te": 58.6, "S": 35.7}}, "structure": {"cell": {"a": 7.396, "b": 8.063, "c": 8.947, "alpha": 77.07, "beta": 69.25, "gamma": 69.19}, "sites": [["Rb", "2i", 0.0851, 0.1725, 0.1676], ["Rb", "2i", 0.3331, 0.581, 0.3192], ["Nb", "2i", 0.3867, 0.045, 0.6595], ["Te", "2i", 0.1592, 0.3686, 0.7332], ["Te", "2i", 0.3928, 0.8046, 0.9102], ["S", "2i", 0.2785, 0.9488, 0.4833]], "relaxed_in": "r²SCAN+rVV10", "starting_structure": "a calculated one from the Open Quantum Materials Database"}, "ground_state": {"method": "r²SCAN+rVV10", "program": "our DFT code", "energy_above_hull_meV_per_atom": 50, "magnetic_order": "none"}, "run_times": {"this_property": ["Our DFT code, r²SCAN+rVV10 single point with Bader charges (12 atoms, 80 k-points): 27 s on 16 vCPUs (Intel Xeon)."]}}